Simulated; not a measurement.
{"formula": "TaS4", "space_group": "C2/c", "property": "band gap under pressure", "method": {"name": "r²SCAN+rVV10, from cells of slightly less and more volume with the shape and atoms relaxed, at 0 K", "program": "dft", "known_error": "In our tests of r²SCAN on nine mostly stiff crystals without moments, the gap's dE/d ln V was on average 1.0 eV from the measured one and its dE/dP 7 meV per GPa, though a soft crystal's error per GPa can be many times that."}, "notes": ["Its molecules, chains or layers are only weakly bound to one another, so the modulus, and any slope per GPa, is rough.", "The slopes leave out spin–orbit coupling, which can change them."], "caution": "The crystal's structure or ground state is in some doubt; see the notes after the results.", "values": {"gap_slope_with_pressure_meV_per_GPa": -182, "gap_slope_with_log_volume_eV": 3.23, "least_direct_gap_slope_with_log_volume_eV": 3.05, "hydrostatic_bulk_modulus_GPa": 17.8}, "structure": {"cell": {"a": 13.275, "b": 10.452, "c": 7.011, "beta": 113.38}, "sites": [["Ta", "8f", 0.1327, 0.2486, 0.3824], ["S", "8f", 0.0094, 0.3474, 0.0191], ["S", "8f", 0.0291, 0.1504, 0.037], ["S", "8f", 0.228, 0.1907, 0.7578], ["S", "8f", 0.2476, 0.0594, 0.5538]], "relaxed_in": "r²SCAN+rVV10", "starting_structure": "a guess, made by putting other elements into another crystal's structure, and relaxing or resizing it with learned potentials"}, "ground_state": {"method": "r²SCAN+rVV10", "program": "dft", "energy_above_hull_meV_per_atom": 67, "band_gap_eV": 0.65, "band_gap_with_spin_orbit_eV": 0.64, "magnetic_order": "none"}, "notes_on_the_results": {"notes": ["With 2% less and more volume (steps of 0.02 in ln V), and the shape and atoms relaxed, the pressure changes by +0.39 and −0.32 GPa, which is a bulk modulus of 17.8 GPa. Each 1% of volume changes a by 0.30%, b by 0.45% and c by 0.45%, and the angles too.", "The r²SCAN+rVV10 gap changes by −66 meV when squeezed and by +63 meV when stretched, so dE/d ln V is 3.23 eV and dE/dP is −181.5 meV per GPa.", "The least direct gap changes by −62 meV when squeezed and by +60 meV when stretched, so its dE/d ln V is 3.05 eV and its dE/dP is −171.6 meV per GPa.", "The remaining notes are on the crystal's structure and ground state.", "Learned potentials relaxed some other structures of this formula and put them higher, and DFT didn't calculate them, so one may still be lower.", "At its size, the gap in r²SCAN+rVV10 is typically 20 to 40% too narrow, by our tests, and can be under half the real one."]}, "run_times": {"this_property": ["r²SCAN+rVV10 relaxation in a fixed cell, 7 runs (20 atoms, 96 k-points): from 12 s (1 step) to 26 s (5 steps) on 16 vCPUs (AMD EPYC), summing to 2.4 min.", "r²SCAN+rVV10 single point with band energies, 3 runs (20 atoms, 60 k-points, bands at 51 k-points): 10 to 28 s each on 16 vCPUs, summing to 50 s.", "Together these used 51 vCPU-minutes."]}}